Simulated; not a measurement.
{"formula": "Sr2Bi2O2Se3", "space_group": "C2/m", "property": "point defect", "of": {"defect": "Bi vacancy"}, "method": {"name": "HSE06 supercell at one k-point, with the atoms held where r²SCAN left them after a search in PBEsol, and corrected for its size", "program": "VASP 6.6.1, with our DFT code for the band gap and the permittivities, and pydefect 0.10.1 for the correction", "known_error": "This sort of defect wasn't checked systematically, but donors' levels deeper than 0.1 eV were 0.3 eV from measured ones on average, and anion vacancies' 0.5 eV; it binds localised holes less deeply than our study in r²SCAN, by up to 2 eV in the widest gaps."}, "notes": ["Charges from +3 to −3 were calculated, in a supercell of 54 atoms whose images lie 10.2 Å apart. There, at one mean-value k-point, away from Γ, VASP relaxed 42 defect structures with PBEsol, and then, with r²SCAN, the best at each charge that the defect held. A relaxation stops, often at its first step in the second functional, once it is predicted to gain under 4 meV more in the first or 8 meV in the second, and that gain is counted. One that runs out of steps may have up to 50 meV left. The size correction (after Kumagai and Oba) uses a static permittivity of 12 to 83 by axis.", "The remaining notes are on the crystal's structure and ground state.", "Without spin–orbit coupling, the gap in r²SCAN of a compound of Pb, Bi or Po can be far wider than the real one, as it is in PbTe and Bi₂Te₃.", "With spin–orbit coupling a gap in r²SCAN is usually too narrow, so it needn't be nearer the real one than the gap without."], "caution": "Some of these results are doubtful; see the notes after them.", "structure": {"cell": {"a": 13.566, "b": 4.101, "c": 9.581, "beta": 123.17}, "sites": [["Sr", "4i", 0.1069, 0, 0.3977], ["Bi", "4i", 0.3086, 0, 0.8624], ["O", "4i", 0.3126, 0, 0.6479], ["Se", "2a", 0, 0, 0], ["Se", "4i", 0.3714, 0, 0.2858]], "relaxed_in": "r²SCAN", "starting_structure": "a measured one from the Crystallography Open Database"}, "values": {"host_band_gap_eV": 1.69, "stable_charges": null, "transition_levels": [{"charges": "+3/+1", "above_valence_band_eV": null, "below_conduction_band_eV": null}, {"charges": "+1/-1", "above_valence_band_eV": null, "below_conduction_band_eV": null}, {"charges": "-1/-3", "above_valence_band_eV": 0.69, "below_conduction_band_eV": 0.99}]}, "ground_state": {"method": "r²SCAN", "program": "our DFT code", "energy_above_hull_meV_per_atom": 0, "magnetic_order": "none"}, "notes_on_the_results": {"notes": ["VASP then ran HSE06 on six of the defect's structures and on the perfect cell, with the atoms held. Those are the states that were stable in r²SCAN or might become so, and the hybrid hasn't tested any other charge. The valence-band top is the perfect cell's highest level, moved by r²SCAN's step from its k-point to the true top, and the gap of 1.7 eV is HSE06's by our DFT code. These values leave out spin–orbit coupling, which narrows the ground state's gap by 0.45 eV.", "As the Fermi level rises through the gap, the defect's charge seems to go from +3 to +1, then −1, then −3. (+3/+1) isn't settled, and came out 0.10 eV above the valence-band top and 1.59 eV below the conduction-band bottom. It takes more than one electron at once, and there the charge +2 lies at most 0.10 eV higher (which is what a free hole adds to the charge of +1), so the size of any negative U isn't known. (+1/−1) isn't settled: at a charge of 0, its hole might trap itself in so polar a crystal, and no distortion that would trap it was calculated. Whatever that state's energy, the charges +1 and −1 cross 0.65 eV above the valence-band top and 1.04 eV below the conduction-band bottom, so the acceptor level is at least that deep. The charge of +1 may not be stable at all, since the state at a charge of 0 may lie lower. (−1/−3) lies 0.69 eV above the valence-band top and 0.99 eV below the conduction-band bottom. It takes more than one electron at once (negative U), and there the charge −2 lies 0.38 eV higher.", "Counting from the valence-band top, the study from r²SCAN's energies, in the same gap, has (+1/−2) unsettled at 0.51 eV; (−2/−3) at 0.67 eV. That study's energy at a charge of −2 isn't plain r²SCAN's, whose self-interaction tends to spread a carrier. The trapped hole's energy is taken from its orbital, as calculated in the same structure without that carrier.", "At a charge of −3, its nearest O (at first 2.08 Å away) moves about 0.35 Å outwards. At a charge of −1, one Se atom nearby moves 1.4 Å towards the site, and then has 1 O at 1.83 Å. At a charge of +1, one Se atom nearby moves 2.6 Å, into the empty site, and then has 1 O at 1.78 Å and 1 Se at 2.48 Å. At a charge of +3, one Se atom nearby moves 3.2 Å, into the empty site, and then has 1 O at 1.73 Å and 2 Se at 2.41 Å.", "With self-interaction taken out, the study in r²SCAN traps a hole 0.67 eV from the valence-band top, at a charge of −2. Methods can differ by half an eV or more on such a carrier, even on one structure.", "At a charge of −1 or above, the vacancy's holes can bond the anions around it in many ways. So further starting structures brought those anions together, or moved one towards the empty site. The most promising new structures, if any, were also relaxed in r²SCAN, and count where it finds them clearly lower. A still lower one isn't ruled out. That near the valence-band top, and at so high a charge, (+3/+1) may not lie in the gap at all, given the error of the correction for the cell's size.", "These further numbers aren't settled. By HSE06's own states, at +3, +1, 0, −1, −2 and −3, (0/−1) lies 0.02 eV inside the valence band.", "At a charge of +3 it has in effect become Se on Bi's site beside a vacancy of Se. No barrier to that change was calculated, so a plain vacancy may persist, with other levels. Only the nearest neighbours are listed, so longer bonds may be left out.", "The remaining notes are on the crystal's structure and ground state.", "The crystal's relaxation began in space group P2_1/c with 18 atoms in the primitive cell, and ended within 0.03 Å of the higher symmetry of space group C2/m."]}, "run_times": {"this_property": ["Our DFT code, r²SCAN single point (9 atoms, 48 k-points): 8 s on 4 vCPUs (AMD EPYC).", "Our DFT code, HSE06 single point with band energies (9 atoms, 81 k-points, bands at 5 k-points): 2.6 min on 16 vCPUs (AMD EPYC).", "Our DFT code, r²SCAN single point with band energies (9 atoms, 108 k-points, bands at 4 k-points): 24 s on 4 vCPUs (AMD EPYC).", "Our DFT code, r²SCAN DFPT Γ-point phonons, permittivity and Born charges with their ground state (9 atoms, 81 k-points, 375-point k-mesh for the density and further k-points of its own for the field's response): 1.9 min on 16 vCPUs (AMD EPYC).", "pydefect, finite-size charge corrections, 57 runs: 2 to 5 s each on 4 vCPUs (AMD EPYC), summing to 3.2 min.", "Its runs, timed or not, include those on the perfect crystal, and the semilocal search for the defect's structures."]}}